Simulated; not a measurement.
{"formula": "Ba3CoMn2O9", "space_group": "C2/m", "property": "refractive index and optical absorption", "method": {"name": "r²SCAN+U by independent particles, moved to HSE06's gap, without excitons, local fields, phonons or spin–orbit coupling", "program": "dft", "known_error": "We have no test on magnets, and in our tests on 54 other crystals with direct gaps over 1.2 eV, it missed the refractive index measured below the gap by 3% on average."}, "notes": ["In a magnet one shift for all transitions is crude, and those within an ion's own shell, which colour many such crystals, are missing.", "The onsets share the error of HSE06's gap. In our tests on 44 magnetic insulators of 3d metals, HSE06 missed the measured gap, mostly an edge of absorption, by 0.7 eV on average, and was usually too wide.", "The remaining notes are on the crystal's structure and ground state.", "In our tests on oxides, the gap in r²SCAN with a U missed measured ones by 0.5 eV on average, and was about as often too wide as too narrow.", "r²SCAN+U can choose the wrong magnetic order, or give one to a crystal that really has none.", "With a U, an order of the d orbitals can distort a crystal far more than it really does."], "values": {"refractive_index_at_long_wavelengths": 2.32, "electronic_permittivity": 5.36, "refractive_index_at_589_nm": 2.44, "refractive_index_at_589_nm_by_polarisation": {"at 5° from a": 2.36, "along b": 2.38, "nearly perpendicular to the ab plane": 2.58}, "birefringence_at_long_wavelengths": 0.171, "birefringence_at_589_nm": 0.215, "abbe_number": 12, "onset_of_direct_absorption_at_1_per_μm_eV": 3.1, "onset_above_band_gap_eV": 0.31, "onset_of_direct_absorption_at_10_per_μm_eV": 3.78, "direct_absorption_at_589_nm_per_μm": 0, "efficiency_of_an_ideal_solar_cell_0.5_μm_thick_by_direct_absorption_percent": 3.9}, "structure": {"cell": {"a": 9.809, "b": 5.651, "c": 7.68, "beta": 114.92}, "sites": [["Ba", "2a", 0, 0, 0], ["Ba", "4i", 0.2188, 0, 0.6539], ["Co", "2d", 0, 0.5, 0.5], ["Mn", "4i", 0.38, 0, 0.1443], ["O", "2b", 0, 0.5, 0], ["O", "4e", 0.25, 0.25, 0], ["O", "4i", 0.2937, 0, 0.3241], ["O", "8j", 0.0142, 0.2816, 0.3272]], "relaxed_in": "r²SCAN+U (U = 2.3 eV on Co and 1.7 eV on Mn)", "starting_structure": "a guess, made by putting other elements into another crystal's structure, and relaxing or resizing it with learned potentials"}, "ground_state": {"method": "r²SCAN+U", "program": "dft", "energy_above_hull_meV_per_atom": 0, "magnetic_order": "antiferromagnetic"}, "notes_on_the_results": {"notes": ["Every transition is moved up by 1.29 eV, which makes the least direct gap 2.87 eV, as in HSE06. The band gap in HSE06 is 2.80 eV, and without phonons nothing is absorbed between the two.", "The transition across r²SCAN+U's least direct gap is weak: its Kane energy 2|p|²/m is 0.01 eV, as a mean over polarisations. The first transition at that point whose mean Kane energy is 1 eV or more lies 1.92 eV higher.", "Some polarisation reaches 1 per μm at 2.88 eV, and at 3.18 eV all of them do, a spread of 0.30 eV. The first polarisation lies along b and the last perpendicular to the bc plane, 90° apart. In between, the strongest absorption falls back to 0.49 per μm, at 2.97 eV.", "Up to 10 eV, the mean ε₂, smoothed, has peaks of 0.82 at 3.3 eV, 6.1 at 4.3 eV, 7.7 at 5.2 eV and 4.9 at 6.7 eV.", "Sunlight (AM1.5G) offers 3.1 mA/cm² above the band gap of 2.80 eV, of which a film 500 nm thick on a mirror, with no reflection at its front, absorbs 1.7 by direct transitions. With only the radiative loss of a perfect absorber with that gap, a film's efficiency would be 3.9%.", "The remaining notes are on the crystal's structure and ground state.", "The crystal's structure is within 0.1 Å of space group R-3m.", "The crystal's relaxation began in space group R-3m with 15 atoms in the primitive cell, and didn't keep that symmetry."]}, "run_times": {"this_property": ["HSE06 single point with band energies (30 atoms, 30 k-points, bands at 5 k-points, spin-polarised): 5.5 min on 16 vCPUs (AMD EPYC).", "r²SCAN+U single point with independent-particle optics, 2 runs (30 atoms, 120 k-points, spin-polarised): 2.8 min (1 k-point for the optics, 102 empty bands) and 71 min (145 empty bands) on 16 vCPUs (AMD EPYC).", "Together these used 21 vCPU-hours."]}}